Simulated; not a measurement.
{"formula": "Sr2Au2Ga", "space_group": "C2/c", "property": "orbital make-up of the electronic states", "method": {"name": "r²SCAN, with Löwdin's projections of the states", "program": "our DFT code", "known_error": "In our tests on 61 crystals, our DFT code and VASP agreed within 0.05 eV on a centre and 1 point on a share nine times in ten, but another choice of orbitals often changes a share by 10 to 60% of itself, and typically moves a centre by 0.1 eV, or by 0.3 for an early metal's d and 0.7 for a metal's p."}, "notes": ["Our DFT code projects the states on free atoms' orbitals, made orthogonal by Löwdin's method, and our own script averages over energy, so counts and shares are approximate.", "A shell's centre is the mean energy of the middle 80% of its filled states, over all its element's atoms, and its marks are the means around their 10% and 90% points. Its count includes its share of the bonds, so a formally empty shell has one too.", "Energies are from the Fermi level, and states are counted down to −12 eV, or −17 for Ga 4s and Ga 4p. A shell may have gaps between its marks, so its centre is a mean and needn't be a level. Weight in a distant band can pull a mark far out, and the centre too.", "Densities of states are of both spins, and are converged to about 5%, except beside narrow peaks and in dips. Those at the Fermi level are averaged over about 0.1 eV, so beside a steep edge they take in its tail.", "The rest of the states lies in shells that aren't named, such as most elements' outer s, or in no orbital, as between the atoms. Most metals' empty p shells aren't projected on, so their neighbours' counts and shares take in part of that weight.", "The empty d shell of Sr is projected on for the shares, and not for the counts.", "The d shell of Sr is wide enough to take in part of the neighbours' states, so its weight at the Fermi level can be too high.", "These states are calculated without spin–orbit coupling, which would split Au 5d."], "structure": {"cell": {"a": 10.7, "b": 6.045, "c": 8.253, "beta": 103.96}, "sites": [["Sr", "8f", 0.1509, 0.1334, 0.1506], ["Au", "8f", 0.1294, 0.3701, 0.4937], ["Ga", "4e", 0, 0.6396, 0.25]], "relaxed_in": "r²SCAN", "starting_structure": "a calculated one, made by putting other elements into a structure from the Materials Project or the Crystallography Open Database and relaxing it with the learned potential PET-OMat"}, "values": {"filled_shells": {"Au 5d": {"electrons_per_atom": 9.8, "centre_eV": -4.81, "lower_mark_eV": -5.5, "upper_mark_eV": -4.0}, "Ga 4s": {"electrons_per_atom": 1.6, "centre_eV": -6.01, "lower_mark_eV": -8.0, "upper_mark_eV": -1.9}, "Ga 4p": {"electrons_per_atom": 3.0, "centre_eV": -2.17, "lower_mark_eV": -5.4, "upper_mark_eV": -0.2}}, "states_at_the_fermi_level_per_eV_per_atom": 0.64, "mean_states_per_eV_per_atom_in_ranges_from_the_fermi_level": {"−1.5 to 0 eV": 0.42, "−0.3 to 0 eV": 0.58, "0 to 0.3 eV": 0.5, "0 to 1.5 eV": 0.62}, "shares_at_the_fermi_level_percent": {"Sr 4d": 37, "Ga 4p": 37, "Au 5d": 7, "Ga 4s": 1, "the rest": 18}, "states_at_the_fermi_level_per_eV_per_atom_of_its_element": {"Sr 4d": 0.6, "Au 5d": 0.11, "Ga 4s": 0.034, "Ga 4p": 1.18}}, "ground_state": {"method": "r²SCAN", "program": "our DFT code", "energy_above_hull_meV_per_atom": 67, "magnetic_order": "none"}, "notes_on_the_results": {"notes": ["Within 1.5 eV of the Fermi level the density of states, per eV and atom and averaged over about 0.1 eV, is highest (0.89) at +1.20 eV. Within 1.5 eV of the Fermi level it is lowest (0.24) at −0.95 eV."]}, "run_times": {"this_property": ["Our DFT code, r²SCAN single point with density of states, 2 runs (10 atoms, 245 k-points, 1,352-point k-mesh for the density of states): 44 to 59 s each on 16 vCPUs (AMD EPYC).", "Of these, the runs added for the analysis of the shells (methods run: r²SCAN) used 12 vCPU-minutes.", "Of these, the runs added for the analysis of the Fermi level (methods run: r²SCAN) used 16 vCPU-minutes.", "A calculation may also rest on runs that weren't added for it."]}}